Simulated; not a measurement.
{"formula": "Mg3CuSi2", "space_group": "Pnma", "property": "plasma frequency and Fermi velocity", "method": {"name": "r²SCAN", "program": "The DFT code and BoltzTraP2 26.3.1", "known_error": "In our tests on 28 metals, its plasma frequencies missed the measured ones by 13% in the median and were mostly too high, most of all in the magnets Fe and FeSn, at 1.7 and 2.6 times the measured."}, "notes": ["BoltzTraP2 interpolated the bands from 1547 irreducible k-points. The sums over the Fermi surface are at 300 K, without spin–orbit coupling. The plasma frequency is Drude's, unscreened. All electrons are taken to have one mean free path λ, which isn't calculated. Correlations that make electrons heavier are left out."], "values": {"plasma_frequency_eV": 3.51, "rms_fermi_velocity_1e5_m_per_s": 4.95, "resistivity_times_mean_free_path_1e-16_ohm_m2": 20.8, "lowest_plasma_frequency_eV": 2.87, "highest_plasma_frequency_eV": 4.36, "resistivity_times_mean_free_path_along_best_axis_1e-16_ohm_m2": 15.1, "resistivity_times_mean_free_path_along_worst_axis_1e-16_ohm_m2": 27.6}, "structure": {"cell": {"a": 10.379, "b": 3.928, "c": 10.713}, "sites": [["Mg", "4c", 0.0534, 0.25, 0.1145], ["Mg", "4c", 0.2166, 0.25, 0.7937], ["Mg", "4c", 0.3763, 0.25, 0.0488], ["Cu", "4c", 0.1228, 0.25, 0.3629], ["Si", "4c", 0.3069, 0.25, 0.486], ["Si", "4c", 0.4835, 0.25, 0.8073]], "relaxed_in": "r²SCAN", "starting_structure": "a calculated one from the Alexandria database"}, "ground_state": {"method": "r²SCAN", "program": "dft", "energy_above_hull_meV_per_atom": 111, "magnetic_order": "none"}, "notes_on_the_results": {"notes": ["The plasma frequency is 4.36 eV along b, 3.13 along c and 2.87 along a, with a root mean square of 3.51. On their own k-mesh, these sums have 0.35 states per eV and atom at the Fermi level.", "The resistivity times λ is 15.1 × 10⁻¹⁶ Ω m² along b, 24.0 along c and 27.6 along a, with a harmonic mean of 20.8."]}, "run_times": {"this_property": ["r²SCAN single point with band energies, 10 runs (24 atoms, 108 k-points): from 14 s (bands at 99 k-points) to 4.5 min (bands at 774 k-points) on 16 vCPUs, summing to 15 min.", "BoltzTraP2, band interpolation and Boltzmann transport, 5 runs (24 atoms): from 3 s (13 bands, 48 irreducible k-points) to 17 s (14 bands, 1,547 irreducible k-points) on 4 vCPUs (AMD EPYC), summing to 32 s.", "Together these used 4.0 vCPU-hours."]}}